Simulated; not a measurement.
{"formula": "Y6In2C", "space_group": "Fm-3m", "property": "surface energy and work function", "of": {"face": "(1 0 0)", "terminations": ["Y2In2, with Y4C at 2.45 Å beneath it as cut", "Y4C, with Y2In2 at 2.45 Å beneath it as cut"]}, "method": {"name": "r²SCAN on a slab", "program": "dft", "known_error": "In our r²SCAN tests on four faces of Fe and Ni, work functions were 0.25 to 1.0 eV too low, and Fe's mean surface energy matched measurement; other magnets' are untested."}, "notes": ["The slab was started in the crystal's magnetic order, and no other was tried at the face.", "The surface stress is rough: in our test on one face of a metal, it went from 0.8 to 1.9 N/m with the mesh and the thickness.", "The slab's two sides differ, so its energy and stress are their means, and any pair of numbers is in the order of the terminations.", "The slab is bare and stoichiometric. A learned potential (PET-OMat) chose its cut and starting positions, from which r²SCAN relaxed it, with its middle held. A reconstruction may have been missed, and no other thickness was tried."], "caution": "The crystal's structure or ground state is in some doubt; see the notes after the results.", "values": {"mean_surface_energy_J_per_m2": 1.06, "work_function_eV": [3.06, 3.23], "mean_tensile_surface_stress_averaged_over_directions_N_per_m": 1.2, "outer_atoms_move_out_from_slab_middle_A": [{"Y": 0.06, "In": -0.27}, {"Y": -0.02, "C": -0.12}]}, "structure": {"cell": {"a": 9.813}, "sites": [["Y", "24e", 0.2448, 0, 0], ["In", "8c", 0.25, 0.25, 0.25], ["C", "4a", 0, 0, 0]], "relaxed_in": "r²SCAN", "starting_structure": "a calculated one from the Alexandria database", "slab": {"atoms": 27, "thickness_A": 14.7, "surface_cell": {"a": 6.94, "b": 6.94, "gamma": 90.0}}}, "ground_state": {"method": "r²SCAN", "program": "dft", "energy_above_hull_meV_per_atom": 16, "magnetic_order": "ferromagnetic", "kind_of_order_is_decided_in_this_method": false}, "notes_on_the_results": {"notes": ["The cut breaks 16.6 Y–In (3.47 Å), 16.6 Y–Y (3.40 to 3.54 Å) and 2.1 Y–C (2.40 Å) bonds per nm², for the two new faces together.", "The remaining notes are on the crystal's structure and ground state.", "DFT often gives a metal weak moments that the real one lacks, so this one's may not be real."]}, "run_times": {"this_property": ["The learned potential PET-OMat, first guess at the structure, which DFT may not use (9 atoms): 21 s on 4 vCPUs (Intel Xeon).", "The learned potential PET-OMat, screening and relaxations of candidate slabs, 3 runs (at most 96 atoms): from 37 s (1 face) to 72 s (7 faces) on 16 vCPUs, summing to 2.7 min.", "r²SCAN relaxation in a fixed cell, 3 runs (spin-polarised, cell with vacuum): from 44 s (18 atoms, 36 k-points, 5 steps) to 2.6 min (27 atoms, 36 k-points, 6 steps) on 16 vCPUs, summing to 4.5 min.", "r²SCAN single point, 6 runs (spin-polarised): from 19 s (18 atoms, 64 k-points, cell with vacuum) to 3.7 min (27 atoms, 64 k-points, cell with vacuum) on 16 vCPUs, summing to 8.8 min.", "r²SCAN single point (9 atoms, 768 k-points, spin-polarised): 10 min on 4 vCPUs (Intel Xeon).", "Together these used 5.0 vCPU-hours.", "These runs were for 3 cuts of its faces together."]}}